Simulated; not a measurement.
{"formula": "FeGeIrO6", "space_group": "P-31c", "property": "plasma frequency and Fermi velocity", "method": {"name": "r²SCAN+U (U = 2.5 eV on Fe)", "program": "The DFT code and BoltzTraP2 26.3.1", "known_error": "In our tests on 28 metals, its plasma frequencies missed the measured ones by 13% in the median and were mostly too high, most of all in the magnets Fe and FeSn, at 1.7 and 2.6 times the measured."}, "notes": ["BoltzTraP2 interpolated the bands from 2340 irreducible k-points. The sums over the Fermi surface are at 300 K, without spin–orbit coupling. The plasma frequency is Drude's, unscreened. All electrons are taken to have one mean free path λ, which isn't calculated. Correlations that make electrons heavier are left out.", "These figures depend on the U, and this method can leave a real Mott insulator metallic.", "These are the figures of the magnetic order that is given, and can change much with that order.", "The remaining notes are on the crystal's structure and ground state.", "The magnetic orders were compared without spin–orbit coupling, which is strong on Ir, and can change which is lowest.", "r²SCAN+U can choose the wrong magnetic order, or give one to a crystal that really has none."], "caution": "Some of these results are doubtful; see the notes after them.", "structure": {"cell": {"a": 4.969, "c": 8.597}, "sites": [["Fe", "2b", 0, 0, 0], ["Ge", "2c", "1/3", "2/3", 0.25], ["Ir", "2d", "2/3", "1/3", 0.25], ["O", "12i", 0.0095, 0.3496, 0.131]], "relaxed_in": "r²SCAN+U (U = 2.5 eV on Fe)", "starting_structure": "a calculated one from the Alexandria database"}, "values": {"plasma_frequency_eV": 0.95, "rms_fermi_velocity_1e5_m_per_s": 1.61, "resistivity_times_mean_free_path_1e-16_ohm_m2": 96.1, "lowest_plasma_frequency_eV": 0.4, "highest_plasma_frequency_eV": 1.13, "resistivity_times_mean_free_path_along_best_axis_1e-16_ohm_m2": 69.9, "resistivity_times_mean_free_path_along_worst_axis_1e-16_ohm_m2": 382, "spin_polarisation_of_current_percent": 100}, "ground_state": {"method": "r²SCAN+U", "program": "dft", "energy_above_hull_meV_per_atom": 86, "magnetic_order": "ferrimagnetic"}, "notes_on_the_results": {"notes": ["The plasma frequency is 1.13 eV in the ab plane and 0.40 along c, with a root mean square of 0.95.", "The resistivity times λ is 69.9 × 10⁻¹⁶ Ω m² in the ab plane and 382 along c, with a harmonic mean of 96.1.", "The mean plasma frequency is 0.95 eV for the majority spin and 0.00 eV for the minority spin, which add in squares. In these sums the two spins have 0.14 and 0.00 states per eV and atom. With one relaxation time, the current's spin polarisation is 100%, in favour of the majority spin.", "In this method it has few carriers, whose number rests on a slight overlap of the bands, so these figures are only rough.", "The remaining notes are on the crystal's structure and ground state.", "The Ir ions lie on a symmetry axis and, by a rough count from the net moment, may have their d level partly filled, and no run started from a Jahn–Teller distortion that alternates from ion to ion. So r²SCAN+U could have missed a gap that needs such a distortion, or an order of the orbitals or charges.", "The crystal comes out as a metal with its U, which suits insulators: a U favours moments, and an order of charges or orbitals that would open a gap can be missed.", "Spin–orbit coupling takes the ground state's density of states at the Fermi level from 0.17 to 0.12 per eV per atom."]}, "run_times": {"this_property": ["r²SCAN+U single point with band energies, 14 runs (18 atoms, 600 k-points, spin-polarised): from 26 s (bands at 140 k-points) to 76 s (bands at 468 k-points) on 16 vCPUs (AMD EPYC), summing to 11 min.", "BoltzTraP2, band interpolation and Boltzmann transport, 5 runs (18 atoms, 8 bands): from 6 s (72 irreducible k-points) to 53 s (2,340 irreducible k-points) on 4 vCPUs (AMD EPYC), summing to 85 s.", "Together these used 3.1 vCPU-hours."]}}